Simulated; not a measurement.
{"formula": "Y4Ni3Pt", "space_group": "Pm", "property": "surface energy and work function", "of": {"face": "(1 0 0)", "terminations": ["YNi, with YNi at 1.31 Å and Ni at 2.63 Å beneath it as cut", "YPt, with YNi at 1.34 Å beneath it as cut"]}, "method": {"name": "r²SCAN on a slab", "program": "dft", "known_error": "In our r²SCAN tests, work functions were 0.2 eV too low on average and up to 0.7 (37 faces of 16 crystals), and five elements' mean surface energies within 21% of measurement; compounds' are untested."}, "notes": ["The slab has no spin, so any moment that Ni would take up at the face is left out.", "The surface stress is rough: in our test on one face of a metal, it went from 0.8 to 1.9 N/m with the mesh and the thickness.", "The cut breaks 20.0 Y–Y (3.61 to 3.62 Å), 13.3 Y–Ni (2.97 to 3.04 Å), 6.7 Ni–Pt (2.63 Å) and 6.7 Y–Pt (2.94 to 2.98 Å) bonds per nm², for the two new faces together.", "The slab's two sides differ, so its energy and stress are their means, and any pair of numbers is in the order of the terminations.", "The slab is bare and stoichiometric. A learned potential (PET-OMat) chose its cut and starting positions, from which r²SCAN relaxed it, with its middle held. A reconstruction may have been missed, and no other thickness was tried.", "The values leave out spin–orbit coupling."], "values": {"mean_surface_energy_J_per_m2": 1.23, "work_function_eV": [2.99, 3.13], "mean_tensile_surface_stress_averaged_over_directions_N_per_m": 1.4, "outer_atoms_move_out_from_slab_middle_A": [{"Y": -0.07, "Ni": -0.28}, {"Y": -0.05, "Pt": -0.17}]}, "structure": {"cell": {"a": 5.499, "b": 4.189, "c": 7.177, "beta": 89.97}, "sites": [["Y", "1a", 0, 0, 0], ["Y", "1a", 0.2354, 0, 0.5078], ["Y", "1b", 0.4976, 0.5, 0.1418], ["Y", "1b", 0.7301, 0.5, 0.6455], ["Ni", "1a", 0.4849, 0, 0.8588], ["Ni", "1a", 0.7277, 0, 0.3664], ["Ni", "1b", 0.25, 0.5, 0.7906], ["Pt", "1b", -0.002, 0.5, 0.2848]], "relaxed_in": "r²SCAN", "starting_structure": "a calculated one from the Open Quantum Materials Database", "slab": {"atoms": 24, "thickness_A": 16.5, "surface_cell": {"a": 4.19, "b": 7.18, "gamma": 90.0}}}, "ground_state": {"method": "r²SCAN", "program": "dft", "energy_above_hull_meV_per_atom": 1, "magnetic_order": "none"}, "notes_on_the_results": {"notes": ["Another cut of this face gives 1.31 J/m², as the mean of its two sides."]}, "run_times": {"this_property": ["The learned potential PET-OMat, first guess at the structure, which DFT may not use (8 atoms): 8 s on 4 vCPUs (AMD EPYC).", "The learned potential PET-OMat, screening and relaxations of candidate slabs, 3 runs (at most 112 atoms): from 47 s (1 face) to 5.1 min (15 faces) on 16 vCPUs (AMD EPYC), summing to 6.7 min.", "r²SCAN relaxation in a fixed cell, 6 runs (cell with vacuum): from 35 s (16 atoms, 63 k-points, 5 steps) to 5.4 min (48 atoms, 27 k-points, 5 steps) on 16 vCPUs (Intel Xeon), summing to 13 min.", "r²SCAN single point, 11 runs: from 22 s (8 atoms, 1,248 k-points) to 2.6 min (48 atoms, 52 k-points, cell with vacuum) on 16 vCPUs, summing to 14 min.", "Together these used 9.1 vCPU-hours.", "These runs were for 6 cuts of its faces together."]}}